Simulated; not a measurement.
{"formula": "Ge4SeS3", "space_group": "P-1", "property": "a dopant's or impurity's charge states, levels and formation energy", "of": {"defect": "Y on Ge's site", "site": ["Ge", "2i", 0.3783, 0.2491, 0.8775]}, "series": ["Guests on Ge's site in Ge4SeS3 (P-1)", "Y on Ge's site in different crystals"], "results": {"r²SCAN+rVV10": {"method": {"name": "r²SCAN+rVV10 supercell at one k-point, searched from several starting structures in PBEsol, corrected for its size, and set against HSE06's band edges, with the energies of the states that are stable or nearly so from a larger supercell of 144 atoms at four k-points", "program": "VASP 6.6.1 for the supercells and the alignment of the band edges, and our DFT code for the host's permittivities, gap in HSE06 and competing phases, with our own scripts for the search, the relaxations and the size correction", "known_error": "As it's run here, 16 levels of single donors were 0.12 eV from measured ones on average, or 39% of their mean depth. It gave no value for 4 more, which may be the harder ones. The tests of the method as it's run here weren't blind: the calculation, and our rules for which values count, were refined after results on those cases had been seen, though nothing was fitted to them. With earlier builds and no larger supercell, a blind test missed our pass mark on 20 donors, whose depths were 0.15 eV from measured ones on average (75% of the mean depth). Formation energies were checked only for 8 interstitial 3d metals in Si, and were 0.43 eV (16%) from measured ones on average, and mostly too low.", "formation_energies": "They are VASP's, all lowered by 0.01 eV, which is our DFT code's difference from it on single points at a charge of +1, each with its own elements. That is because VASP's PAW files here are lighter."}, "values": {"host_band_gap_in_HSE06_eV": 1.62, "stable_charges": [1, 0], "further_charges_may_be_stable": true, "transition_levels": [{"charges": "+1/0", "rests_on": "a hydrogen-like model with r²SCAN's band mass", "above_valence_band_eV": 1.59, "below_conduction_band_eV": 0.03, "kind": "shallow donor"}], "formation_energy_with_fermi_level_at_valence_band_top_eV": {"+1": 0.4, "0": 1.99}, "formation_energy_with_fermi_level_in_mid_gap_eV": 1.21, "growth_for_these_energies": {"favours_the_defect": "most", "chemical_potentials_from_elements_at_0_K_eV": {"Y": -5.18, "Ge": 0.0}, "in_equilibrium_with": ["the phases into which the crystal would decompose, in its place", "elemental Ge", "solid GeS₂ from the Materials Project", "solid Y₂S₃ from the Materials Project"]}}, "bader_charges": {"method": "Bader's partition of r²SCAN+rVV10's density in our DFT code, on VASP's structures and spins, in units of e. They are usually much smaller than formal charges.", "by_the_cell's_charge": {"+1": {"guest": 2.0, "atom_that_it_replaces": 0.86, "nearest_neighbours": [{"element": "Ge", "count": 2, "mean_charge": 0.72, "in_the_perfect_crystal": 0.83}, {"element": "S", "count": 6, "mean_charge": -0.95, "in_the_perfect_crystal": -0.86}]}}}, "second_code": {"method": "Our DFT code repeated the stable states in r²SCAN+rVV10 as single points on VASP's structures and spins, with its own PAW files and its own energies of the elements. It then searched each for a lower electronic state, with the spin free and the atoms held. The structures, the band edges, any change in a larger supercell and any hydrogen-like estimate are taken from the first calculation, so those aren't checked.", "formation_energy_from_the_elements_in_mid_gap": {"VASP_eV": -3.95, "dft_eV": -3.97, "difference_as_percent": -0.4}, "search_by_charge": {"+1": "It found no state more than 0.05 eV lower."}}}, "HSE06": {"method": {"name": "HSE06 supercell at one k-point, with the atoms relaxed from where r²SCAN+rVV10 left them after a search in PBEsol, and corrected for its size, with r²SCAN+rVV10's changes of energy in a larger supercell of 144 atoms at four k-points", "program": "Our DFT code, after the semilocal runs in VASP 6.6.1, with our own scripts for the search, the relaxations and the size correction", "known_error": "As it's run here, 19 levels of single donors were 0.10 eV from measured ones on average, or 32% of their mean depth. It gave no value for 1 more, which may be the harder ones. The tests of the method as it's run here weren't blind: the calculation, and our rules for which values count, were refined after results on those cases had been seen, though nothing was fitted to them. With an earlier build of VASP, no larger supercell and the atoms held, a blind test missed our pass mark on 20 donors, whose depths were 0.13 eV from measured ones on average (59% of the mean depth)."}, "values": {"host_band_gap_eV": 1.64, "stable_charges": [1, 0], "further_charges_may_be_stable": true, "transition_levels": [{"charges": "+1/0", "rests_on": "a hydrogen-like model with r²SCAN's band mass", "above_valence_band_eV": 1.61, "below_conduction_band_eV": 0.03, "kind": "shallow donor"}]}}, "DD-RSH-CAM": {"method": {"name": "DD-RSH-CAM supercell at one k-point, with the atoms relaxed from where r²SCAN+rVV10 left them after a search in PBEsol, and corrected for its size, with r²SCAN+rVV10's changes of energy in a larger supercell of 144 atoms at four k-points", "program": "Our DFT code, after the semilocal runs in VASP 6.6.1, with our own scripts for the search, the relaxations and the size correction", "known_error": "As it's run here, 20 levels of single donors were 0.15 eV from measured ones on average, or 50% of their mean depth, and mostly too deep. The tests of the method as it's run here weren't blind: the calculation, and our rules for which values count, were refined after results on those cases had been seen, though nothing was fitted to them. With an earlier build of VASP, no larger supercell and the atoms held, a blind test missed our pass mark on 17 donors, whose depths were 0.19 eV from measured ones on average (79% of the mean depth)."}, "values": {"host_band_gap_eV": 1.57, "stable_charges": [1, 0], "further_charges_may_be_stable": true, "transition_levels": [{"charges": "+1/0", "rests_on": "a hydrogen-like model with r²SCAN's band mass", "above_valence_band_eV": 1.54, "below_conduction_band_eV": 0.03, "kind": "shallow donor"}]}}}, "agreement": "The functionals r²SCAN+rVV10, HSE06 and DD-RSH-CAM agree that this defect can turn positive (a donor level), and that it is stable at a charge of +1 and 0. A level counts here however deep it is, and needn't dope the crystal. Further charges may be stable in each. The one level that can be compared is (+1/0): r²SCAN+rVV10, HSE06 and DD-RSH-CAM make it shallow by the same hydrogen-like model, and differ by under 1% of the gap. These results aren't independent: the hybrids start from r²SCAN+rVV10's structures and spins, or from each other's, and try no other charge, and r²SCAN+rVV10 takes HSE06's band edges.", "formation_energy_from_the_elements_in_mid_gap": {"about": "The guest comes from its element at 0 K, and any atom that it replaces returns to its own, so no compound limits their chemical potentials. The Fermi level is in the middle of HSE06's gap, and each method has its own lowest charge there. The elements have r²SCAN's structures and magnetic orders in each method, but for weak moments and moves worth under 0.05 eV, and any change that r²SCAN found in a larger supercell is added in each. Unless it's noted otherwise, the r²SCAN and rev-vdW-DF2 values are VASP's, shifted by our DFT code's difference from it on single points in r²SCAN. The HSE06 value comes from the same code and supercells as its levels, with no dispersion forces. The rev-vdW-DF2 value comes from single points in VASP on r²SCAN's structures and spins, at each charge within 0.5 eV of the lowest in r²SCAN. HSE06's and rev-vdW-DF2's formation energies haven't been checked against measurements. HSE06's value rests on elemental Y, and a hybrid is poorly suited to a metal with partly filled d bands.", "r²SCAN+rVV10": {"program": "VASP, shifted towards our DFT code", "charge": 1, "energy_eV": -3.97}, "HSE06": {"program": "our DFT code", "charge": 1, "energy_eV": -3.91, "by_charge_with_fermi_level_at_valence_band_top_eV": {"+1": -4.73}}, "rev-vdW-DF2": {"program": "VASP, shifted towards our DFT code", "charge": 1, "energy_eV": -3.32}, "agreement": {"on_the_sign": "they agree", "spread_eV": 0.65, "spread_as_percent_of_the_mean_size": 17}}, "explaining_quantities": {"about": "These are for the first supercell, and the charges that came out stable, except those whose energy is only an estimate. Each functional relaxes from the last one's structure, and stops once it's predicted to gain under 8 meV more (16 in r²SCAN, after its first step), so distances may be a few hundredths of an Å off its own minimum, or still the last one's. One k-point can split bonds that should be equal, by as much as 6% for a soft centre in a narrow gap, and so a splitting of that size doesn't show a real distortion. A guest's move off its site may be false too. Orbitals are Kohn–Sham ones at the supercell's one k-point, which misses the band edges, and count from that functional's own valence-band top with no correction for the cell's charge, so they aren't transition levels. The nearest atoms needn't all be bonded.", "host_band_edges_on_r²SCAN+rVV10's_structure_with_the_mean_potentials_aligned": {"r²SCAN+rVV10": {"valence_band_top_eV": 0.0, "conduction_band_bottom_eV": 1.24}, "HSE06": {"valence_band_top_eV": -0.19, "conduction_band_bottom_eV": 1.43}}, "host_static_permittivity_in_r²SCAN_principal_values": [16.8, 17.2, 20.9], "r²SCAN+rVV10": {"moments_and_shares": "within VASP's atomic spheres", "nearest_atoms_of_the_replaced_atom_Å": {"S": [2.44, 2.44, 2.45]}, "by_charge": {"+1": {"nearest_atoms_Å": {"S": [2.75, 2.76, 2.76, 2.99, 3.01, 3.12], "Ge": [3.1, 3.11]}, "guest_off_its_site_Å": 0.48, "largest_move_of_a_host_atom_Å": 0.2, "the_cell's_moment_μB": 0, "highest_filled_orbital": {"eV": -0.26, "percent_on_the_guest": 0}, "lowest_empty_orbital": {"eV": 1.28, "percent_on_the_guest": 6}}}}, "HSE06": {"moments_and_shares": "Hirshfeld's and Voronoi's, in our DFT code", "nearest_atoms_of_the_replaced_atom_Å": {"S": [2.44, 2.44, 2.44]}, "by_charge": {"+1": {"nearest_atoms_Å": {"S": [2.71, 2.74, 2.74, 3.01, 3.01, 3.12], "Ge": [3.14, 3.14]}, "guest_off_its_site_Å": 0.45, "largest_move_of_a_host_atom_Å": 0.21, "the_cell's_moment_μB": 0, "highest_filled_orbital": {"eV": -0.27, "percent_on_the_guest": 0}, "lowest_empty_orbital": {"eV": 1.67, "percent_on_the_guest": 3}}}}, "DD-RSH-CAM": {"moments_and_shares": "Hirshfeld's and Voronoi's, in our DFT code", "nearest_atoms_of_the_replaced_atom_Å": {"S": [2.44, 2.44, 2.45]}, "by_charge": {"+1": {"nearest_atoms_Å": {"S": [2.71, 2.74, 2.74, 3.0, 3.01, 3.12], "Ge": [3.14, 3.14]}, "guest_off_its_site_Å": 0.45, "largest_move_of_a_host_atom_Å": 0.21, "the_cell's_moment_μB": 0, "highest_filled_orbital": {"eV": -0.26, "percent_on_the_guest": 0}, "lowest_empty_orbital": {"eV": 1.63, "percent_on_the_guest": 3}}}}}, "structure": {"host": {"relaxed_in": "r²SCAN+rVV10", "relaxed_by": "our DFT code", "cell": {"a": 5.773, "b": 5.773, "c": 11.269, "alpha": 101.96, "beta": 101.63, "gamma": 101.46}, "sites": [["Ge", "2i", 0.1141, 0.2519, 0.1172], ["Ge", "2i", 0.2436, 0.6238, 0.6297], ["Ge", "2i", 0.2426, 0.8629, 0.371], ["Ge", "2i", 0.3783, 0.2491, 0.8775], ["Se", "2i", 0.299, 0.2985, 0.3499], ["S", "2i", 0.1939, 0.2135, 0.657], ["S", "2i", 0.2077, 0.6946, 0.1495], ["S", "2i", 0.2966, 0.8087, 0.8512]], "starting_structure": "an ordered model of a disordered alloy, made by putting other elements into a structure from the Materials Project or the Crystallography Open Database and relaxing it with the learned potential PET-OMat"}, "defect_in_r²SCAN+rVV10": {"supercell_vectors_Å": [[2.353, -11.303, 0.0], [-11.546, -0.059, -0.001], [-3.515, 2.827, -10.665]], "the_16_nearest_atoms_from_the_guest_by_charge_Å": {"+1": [["S", -0.16, 0.13, -2.74], ["S", 2.69, 0.31, -0.54], ["S", 0.33, -2.69, -0.53], ["S", -2.91, 0.14, -0.67], ["S", -0.68, 2.86, -0.64], ["Ge", -1.84, -0.89, 2.33], ["Ge", 0.5, 1.94, 2.38], ["S", 1.53, -1.26, 2.42], ["S", -1.89, 1.53, 2.65], ["Ge", -2.02, -3.14, -0.29], ["Ge", 2.68, 2.69, -0.29], ["Ge", -0.3, 2.52, -3.07], ["Ge", -2.51, -0.22, -3.09], ["Ge", -3.08, 2.56, -0.33], ["Ge", 3.16, -0.1, -2.89], ["Ge", 0.78, -3.08, -2.89]]}}}, "notes": {"on all the methods": ["Charges from +1 to −1 were calculated, in a supercell of 64 atoms whose images lie 11.5 Å apart. There, at one mean-value k-point, away from Γ, VASP relaxed 37 defect structures with PBEsol, and then, with r²SCAN+rVV10, the best at each charge that the defect held. A relaxation stops, often at its first step in the second functional, once it is predicted to gain under 4 meV more in the first or 8 meV in the second (16 after its first step), and that gain is counted. One that runs out of steps may have up to 50 meV left. The size correction (after Kumagai and Oba) uses a static permittivity of 17 to 21 by axis. Of the structures in PBEsol, 4 began from random distortions on the reported site, at a charge of +1. Where PBEsol left other forms near the best there, the lowest few were relaxed in r²SCAN+rVV10 too. That stage found no clearly lower state that is counted. Each of three sites of Ge had its own search through the charges. The numbers here are for the site Ge4, on which the defect costs least in r²SCAN+rVV10, to within 0.05 eV, at a charge of +1. Of the four sites that Ge has, only three were calculated.", "At a charge of −1 the extra electrons spread widely from each of the search's usual starting structures that settled in PBEsol, whose conduction band lies too low. So four distorted starting structures were relaxed again at a k-point where that band lies 0.52 eV higher. None gave a settled structure with those electrons localised in the gap. A DX centre isn't ruled out.", "The levels on the other sites are only for information, and are from r²SCAN+rVV10's energies in the first supercell, counted from HSE06's valence-band top. On Ge1 it costs 0.04 eV more in mid-gap, and has (+1/0) shallow, about 0.031 eV from the conduction-band bottom by a hydrogen-like model. On Ge3 it costs 0.17 eV more in mid-gap, and has (+1/0) shallow, about 0.031 eV from the conduction-band bottom by a hydrogen-like model.", "Only the nearest neighbours are listed, so longer bonds may be left out.", "An element's sites are numbered in the order in which the structure lists them.", "Every value leaves out spin–orbit coupling, which in r²SCAN+rVV10 hardly changes the host's gap.", "The host was relaxed with its symmetry kept. On a coarser k-mesh that both codes took, VASP's gap with the supercell's PAW files differs from our DFT code's in HSE06 by +0.005 eV (+0.3%), and in DD-RSH-CAM by +0.045 eV (+2.9%). The conduction-band bottom is set by our DFT code's gap, so depths below it from VASP's cells would change by as much against VASP's own.", "DD-RSH-CAM's share of exact exchange comes from the electronic permittivity in r²SCAN, and wasn't made self-consistent. Fitted to the screening in the random-phase approximation on r²SCAN's bands, its inverse range is 1.26 Å⁻¹.", "The search can still miss a lower structure. In 91 settled defects of a random sample, twelve further random starting structures at each charge that they held lowered the least energy at some Fermi level by over 0.1 eV in 11, in r²SCAN's first supercell. The median of those falls was 0.4 eV (17% of the gap), and the largest 1.9 eV. Counting unstable charges too, 27 of 424 states fell by over 0.1 eV. This record's values include no such further random structures.", "To scale any error here, 0.1 eV is 6.2% of this crystal's gap in HSE06. The tests and other runs of ours that the methods' notes cite mostly used earlier builds of the programs."], "on r²SCAN+rVV10": ["Aligned by the mean electrostatic potential, HSE06's valence-band top lies 0.19 eV below r²SCAN+rVV10's, and its conduction-band bottom 0.19 eV above r²SCAN+rVV10's, whose gap is 1.24 eV with the supercell's settings. Unless it is said below, a deep level stays put while those edges move, so its depth changes by that edge's shift.", "With r²SCAN+rVV10, VASP also relaxed the states that are stable or nearly so in a larger supercell, of 144 atoms whose images lie 15.3 Å apart, and corrected them likewise. That changed their energies by +0.02 eV at +1. In that cell they and the perfect crystal were last relaxed with four k-points in place of one, which by itself changed their energies by up to 0.03 eV. The results include those changes, while the structures are the first cell's. Any other charge takes the change of the nearest one that was repeated. Counting from the valence-band top, the first cell alone gave (+1/0) shallow, about 0.031 eV from the conduction-band bottom by a hydrogen-like model.", "The level (+1/0) is shallow: no deeper state of its electron was found by a search that began in PBEsol, and a hydrogen-like model with a calculated band mass of 0.75 free-electron masses binds it by roughly 0.031 eV.", "At a charge of +1, it has 6 S at 2.75 to 3.12 Å and 2 Ge at 3.11 Å, where Ge had 3 S at 2.44 Å, and lies 0.5 Å off the site.", "These energies put the crystal 27 meV per atom above its competing phases of other formulas, which is within the functional's error, so it is taken as level with them, which narrows the chemical potentials' range or fixes them.", "The supercell's shape and volume were held, and the strain around this Y reaches its images, so the formation energies may be too high or too low.", "The chemical potentials rest on energies at 0 K in r²SCAN+rVV10, by our DFT code, of the elements, the host and any competing phases, each relaxed within its symmetry and searched for lower magnetic states in small cells. Those phases were picked from lists of known and predicted crystals by earlier calculations and learned potentials' estimates, so one may have been missed. Unmeasured cells that seem to be only the host with a little of the guest weren't counted."], "on HSE06": ["Our DFT code then relaxed the perfect cell and two of the defect's structures in HSE06, on the same lattice but without dispersion forces. The perfect cell's atoms moved by up to 0.02 Å, which gained 0.02 eV, and the defect's structures were given the same moves beforehand. The valence-band top and the gap of 1.64 eV are HSE06's by our DFT code for the crystal's own cell, whose atoms were relaxed likewise, but on a k-mesh and with its symmetry kept. That widened the gap by 0.02 eV.", "At each structure's end our DFT code searched for a lower electronic state, with the net spin free. The atoms were held in that search, so it can miss a state that is lower only once they have moved. For the states that count it found none more than 0.03 eV lower.", "With r²SCAN+rVV10, VASP also relaxed the states that are stable or nearly so in a larger supercell, of 144 atoms whose images lie 15.3 Å apart, and corrected them likewise. That changed their energies by +0.02 eV at +1. In that cell they and the perfect crystal were last relaxed with four k-points in place of one, which by itself changed their energies by up to 0.03 eV. HSE06 wasn't run in that cell, and its energies at those charges are given the same changes. Any other charge takes the change of the nearest one that was repeated.", "As the Fermi level rises through the gap, the defect's charge goes from +1 to 0. (+1/0) is shallow: no deeper state of its electron was found, and a hydrogen-like model with a calculated band mass of 0.75 free-electron masses binds it by roughly 0.031 eV. No negative state was found to be stable in the gap.", "Counting from the valence-band top, the study from r²SCAN+rVV10's energies, in HSE06's gap of 1.62 eV on r²SCAN's structure, has (+1/0) shallow, about 0.031 eV from the conduction-band bottom by a hydrogen-like model.", "At a charge of +1, it has 6 S at 2.71 to 3.12 Å and 2 Ge at 3.14 Å, where Ge had 3 S at 2.43 Å, and lies 0.5 Å off the site.", "In HSE06 some of the charge is in a band at a charge of 0, so that state is left out.", "The defect's own relaxation in HSE06 gained 0.02 eV at +1.", "These further numbers aren't settled. A state at a charge of 0 isn't counted, since some of the charge is in a band. If it is counted, then by HSE06's own states, at +1 and 0, (+1/0) lies 0.17 eV below the conduction-band bottom. The energy of so spread an electron depends on the cell. At its one k-point, the perfect crystal's lowest empty level lies 0.12 eV above the conduction-band bottom, and the electron gains up to 0.09 eV by exchange with itself.", "A shallow level's depth isn't the hybrid's own, since the model takes the mass and permittivity that the study in r²SCAN used."], "on DD-RSH-CAM": ["Our DFT code then relaxed the perfect cell and two of the defect's structures in DD-RSH-CAM, on the same lattice but without dispersion forces. The perfect cell's atoms moved by up to 0.01 Å, which gained 0.01 eV, and the defect's structures were given the same moves beforehand. The valence-band top and the gap of 1.57 eV are DD-RSH-CAM's by our DFT code for the crystal's own cell, whose atoms were relaxed likewise, but on a k-mesh and with its symmetry kept. That widened the gap by 0.01 eV. DD-RSH-CAM's share of exact exchange falls from 100% at short range to 9% at long range, which is the inverse of the crystal's electronic permittivity, and is half way between at 0.4 Å.", "At each structure's end our DFT code searched for a lower electronic state, with the net spin free. The atoms were held in that search, so it can miss a state that is lower only once they have moved. For the states that count it found none more than 0.03 eV lower.", "With r²SCAN+rVV10, VASP also relaxed the states that are stable or nearly so in a larger supercell, of 144 atoms whose images lie 15.3 Å apart, and corrected them likewise. That changed their energies by +0.02 eV at +1. In that cell they and the perfect crystal were last relaxed with four k-points in place of one, which by itself changed their energies by up to 0.03 eV. DD-RSH-CAM wasn't run in that cell, and its energies at those charges are given the same changes. Any other charge takes the change of the nearest one that was repeated.", "As the Fermi level rises through the gap, the defect's charge goes from +1 to 0. (+1/0) is shallow: no deeper state of its electron was found, and a hydrogen-like model with a calculated band mass of 0.75 free-electron masses binds it by roughly 0.031 eV. No negative state was found to be stable in the gap.", "Counting from the valence-band top, the study from r²SCAN+rVV10's energies, in HSE06's gap of 1.6 eV, has (+1/0) shallow, about 0.031 eV from the conduction-band bottom by a hydrogen-like model.", "At a charge of +1, it has 6 S at 2.71 to 3.12 Å and 2 Ge at 3.14 Å, where Ge had 3 S at 2.44 Å, and lies 0.4 Å off the site.", "In DD-RSH-CAM some of the charge is in a band at a charge of 0, so that state is left out.", "The defect's own relaxation in DD-RSH-CAM gained 0.02 eV at +1.", "These further numbers aren't settled. A state at a charge of 0 isn't counted, since some of the charge is in a band. If it is counted, then by DD-RSH-CAM's own states, at +1 and 0, (+1/0) lies 0.21 eV below the conduction-band bottom. The energy of so spread an electron depends on the cell. At its one k-point, the perfect crystal's lowest empty level lies 0.13 eV above the conduction-band bottom, and the electron gains up to 0.15 eV by exchange with itself.", "A shallow level's depth isn't the hybrid's own, since the model takes the mass and permittivity that the study in r²SCAN used."]}, "run_times": ["HSE06 single point, with a search for lower states, in our DFT code (64 atoms): 179 s on 8 vCPUs (AMD EPYC).", "HSE06 relaxation, with a search for lower states, in our DFT code, 3 runs (64 atoms): 161 to 812 s each on 8 vCPUs (AMD EPYC, Intel Xeon).", "HSE06 band edges of the host in our DFT code, 2 runs (16 atoms): 18 to 26 s each on 16 vCPUs (AMD EPYC).", "HSE06 relaxation of the host's own cell in our DFT code (16 atoms): 64 s on 8 vCPUs (Intel Xeon).", "DD-RSH-CAM single point, with a search for lower states, in our DFT code (64 atoms): 254 s on 8 vCPUs (AMD EPYC).", "DD-RSH-CAM relaxation, with a search for lower states, in our DFT code, 3 runs (64 atoms): 337 to 495 s each on 8 vCPUs (AMD EPYC, Intel Xeon).", "DD-RSH-CAM band edges of the host in our DFT code, 2 runs (16 atoms): 22 to 32 s each on 16 vCPUs (AMD EPYC).", "DD-RSH-CAM relaxation of the host's own cell in our DFT code (16 atoms): 215 s on 8 vCPUs (Intel Xeon).", "HSE06 single point of a reference in our DFT code, 2 runs (2 atoms): 16 to 20 s each on 8 vCPUs (AMD EPYC).", "r²SCAN+rVV10 single point, with a search for lower states, in our DFT code, 2 runs (64 atoms): 100 to 104 s each on 8 vCPUs (Intel Xeon).", "r²SCAN+rVV10 single point of a reference in our DFT code, 2 runs (2 atoms): 3 to 9 s each on 8 vCPUs (AMD EPYC)."]}